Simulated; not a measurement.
{"formula": "BaRu2As2", "space_group": "I4/mmm", "property": "dilute substitutional solute", "of": {"solute": "Ga"}, "method": {"name": "r²SCAN supercell, relaxed in a fixed cell and corrected for its strain", "program": "dft", "known_error": "In pure non-magnetic metals, plain r²SCAN missed 22 measured heats of solution by 0.13 eV on average and up to 0.5, 32 changes of volume by 0.6 Å³ and up to 3.8, with transition metals' the worst, and 18 bindings with a vacancy by 0.07 eV and up to 0.2, and all three heats at saturation were 0.3 to 0.7 eV too high; no compound was checked."}, "notes": ["One atom of Ga took the place of one of As or Ba or Ru in a supercell of 50 atoms that repeats every 9.3 Å, and the atoms were relaxed in the fixed cell. Each of three unlike sites was calculated."], "caution": "Some of these results are doubtful; see the notes after them.", "structure": {"cell": {"a": 4.163, "c": 12.396}, "sites": [["Ba", "2a", 0, 0, 0], ["Ru", "4d", 0, 0.5, 0.25], ["As", "4e", 0, 0, 0.349]], "relaxed_in": "r²SCAN", "starting_structure": "a calculated one from the Materials Project"}, "values": {"replaces": "As", "heat_of_solution_from_its_element_eV": 0.04, "chemical_potential_of_the_replaced_atom_for_that_heat_from_its_element_eV": -1.35, "heat_of_solution_at_saturation_eV": 0.69, "change_of_volume_Å3_per_solute_atom": 1.9}, "ground_state": {"method": "r²SCAN", "program": "dft", "energy_above_hull_meV_per_atom": 0, "magnetic_order": "none"}, "notes_on_the_results": {"notes": ["Its heat of solution on As is 0.04 eV, counted from α-Ga (space group Cmce). That is for the growth of the host that favours the solute most, with a chemical potential, counted from the element at 0 K, of −1.35 eV for As, in equilibrium with elemental Ru and solid Ba₅As₄ (structure by analogy). The heat would be 0.75 eV on Ba and 1.33 eV on Ru, in the growth that favours each. So those differences needn't be site preferences. The Ga prefers the site of As to that of Ru by 1.78 eV where the host is grown poorest in As, the site of As to that of Ba by 0.04 eV where it is poorest in Ba, and the site of As to that of Ba by 0.28 eV where it is poorest in Ru. At saturation the heat on As is 0.69 eV, with chemical potentials, counted from the elements at 0 K, of −0.66 eV for Ga and −1.35 eV for As, in equilibrium with elemental Ru, solid RuGa₂ from the Materials Project and solid Ba₅As₄ (structure by analogy). That heat depends on how stable solid Ba₅As₄ really is, for which only a predicted structure was used. The higher the heat at saturation, the less dissolves.", "With the Ga on As, relaxing moves the nearest atoms: 4 Ru by 0.04 Å outwards. The Ga ends 0.02 Å off the site, and as nearest neighbours has 4 Ru at 2.44 Å. By the cell's stress and the host's bulk modulus, each atom of Ga would swell the crystal by 1.9 Å³, or 9% of a mean atom's volume. This state has no moments, and no run started with one on the solute.", "On Ba the Ga would change the volume by −0.8 Å³, ends 1.04 Å off the site, and has 4 Ru at 2.95 Å and 5 As at 3.09 to 3.33 Å. On Ru it would change the volume by +0.3 Å³, and has 4 As at 2.55 Å and 4 Ru at 2.83 to 2.97 Å.", "No site between the atoms was calculated. Each cell was relaxed again after the Ga had been pushed 0.3 Å off its place, so that no symmetry could hold it. That lowered the cell's energy by 0.37 eV for the lone Ga on Ba, and the results above are for that form. A lower form may still have been missed. Zero-point motion and the entropy of vibrations are left out."]}, "run_times": {"this_property": ["Choice of a supercell: 4 s on 16 vCPUs (AMD EPYC).", "r²SCAN single point, 11 runs: from 41 s (5 atoms, 1,750 k-points) to 6.1 min (50 atoms, 175 k-points) on 16 vCPUs (AMD EPYC), summing to 28 min.", "r²SCAN relaxation in a fixed cell, 10 runs (50 atoms, 18 k-points): from 32 s (4 steps) to 2.0 min (6 steps) on 16 vCPUs (AMD EPYC), summing to 12 min.", "Together these used 11 vCPU-hours.", "Its runs, timed or not, include those on the perfect crystal, but not any shared ones behind its elements' energies and its competing phases."]}}